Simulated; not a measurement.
{"material": "amorphous Hf₅₁Zr₂₅Al₁₄Ti₁₀ oxide", "family": "amorphous high-κ oxides", "design": {"base": "Hf", "second": "Zr", "second_percent": 25, "third": "Al", "third_percent": 14, "fourth": "Ti", "fourth_percent": 10, "nitrogen": 0}, "nominal_atomic_percent": {"Al": 4.78, "Hf": 17.41, "O": 65.87, "Ti": 3.41, "Zr": 8.53}, "method": "One cell of this glass, which learned potentials quenched from the melt and DFT then relaxed. One cell's values scatter about the glass's. Springs kept the hot anions from pairing. So fast a quench leaves more disorder than a real glass has, and the composition may really crystallise or unmix. VASP then calculated the cells in r²SCAN+rVV10 at one k-point, without spin. A cell counts as relaxed if no force is over 0.15 eV/Å. A learned potential proposes how the ions follow a strain or a field, and directions in which it slides are pinned. That can leave one cell's modulus a fifth too high. The moduli are Voigt's averages, an upper bound. Neighbours are counted within 1.32 times the cation's usual distance to its three nearest anions, and their means are over the cations. The mean bond length averages each kind of bond's median. The formation energy is from the elements' crystals and molecules, whose runs had their own cutoff and k-meshes, with no correction. The electrons' responses are plain r²SCAN's. The spectrum is of independent electrons on a finer mesh, with the empty bands raised by HSE06's shift. Tauc's line is fitted where α is 30,000 to 200,000 per cm, and no gap is given where it ends well below the cells' lowest transitions. The index is at 633 nm, from ε∞ in a finite field, with that spectrum's dispersion.", "check_against_measurements": {"summary": "Against measurements on dense films and bulk glasses of oxides and oxynitrides, this method's mean error, and its root-mean-square error in a change, were: density 1% low and 5% (45 cases); Young's modulus 18% low and 21% (29 cases); index 1% high and 3% (34 cases); dielectric constant κ 3% low and 37% (76 cases); Tauc gap 13% low and 23% (31 cases, and 1 with no value). Over amorphous materials of all sorts, they were 1% high and 2% for 50 bond lengths, and 1% high and 13% for 53 coordination numbers. No formation energy or thermal conductivity was compared.", "properties": {"density": {"bar": "met", "least_change_taken_as_resolved": "12%"}, "Young's modulus": {"bar": "missed, with an error in a change of 21% (23% among films), against a bar of 11% and 64% for predicting no change", "least_change_taken_as_resolved": "26%"}, "refractive index": {"bar": "missed, with an error in a change of 4.1% among films, against a bar of 3.5% and 19% for predicting no change", "least_change_taken_as_resolved": "7%"}, "dielectric constant κ": {"bar": "missed, with an error in a change of 37% (45% among films), against a bar of 15% and 90% for predicting no change", "least_change_taken_as_resolved": "57%"}, "Tauc gap": {"bar": "missed, with an error in a change of 23%, against a bar of 9% and 39% for predicting no change", "least_change_taken_as_resolved": "26%"}, "mean bond length": {"bar": "missed, with an error in a change of 2.7% among films, against a bar of 2% and 22% for predicting no change", "least_change_taken_as_resolved": "4%"}, "mean coordination number": {"bar": "missed, with an error in a change of 13% (15% among films), against a bar of 10% and 69% for predicting no change", "least_change_taken_as_resolved": "17%"}}}, "atoms_in_the_cell": {"Al": 4, "Hf": 17, "O": 64, "Ti": 4, "Zr": 8}, "density_g_per_cm3": 7.385, "youngs_modulus_gpa": 149.904, "mean_coordination": 6.121, "mean_bond_length_angstrom": 2.065, "formation_energy_ev_per_atom": -3.604, "static_dielectric_constant": 22.401, "refractive_index": 2.143, "tauc_gap_ev": 4.373, "bulk_modulus_gpa": 133.115, "shear_modulus_gpa": 57.114, "electronic_dielectric_constant": 4.439, "hse06_gap_between_levels_at_gamma_ev": 4.062, "failures": [], "structure_from_the_learned_potential": {"cubic_cell_side_angstrom": 10.486, "positions_angstrom": {"Al": [[3.256, 6.723, 8.186], [5.989, 7.639, 0.082], [7.305, 2.857, 10.43], [4.267, 10.151, 1.057]], "Hf": [[3.185, 2.14, 6.581], [4.307, 2.369, 10.003], [1.828, 3.653, 1.539], [10.119, 8.637, 9.24], [9.154, 6.445, 6.957], [10.256, 3.203, 5.541], [1.063, 4.377, 8.701], [9.196, 2.934, 2.488], [1.43, 1.287, 10.033], [3.079, 5.208, 5.555], [6.674, 10.461, 3.341], [6.859, 10.314, 9.843], [3.925, 9.836, 8.023], [4.279, 2.35, 3.377], [5.849, 5.046, 1.487], [9.027, 1.757, 8.381], [6.177, 7.26, 7.006]], "O": [[0.492, 7.511, 0.239], [10.324, 4.599, 10.28], [6.515, 3.814, 6.239], [10.386, 9.803, 5.44], [0.586, 10.142, 2.645], [8.124, 1.181, 2.365], [10.203, 1.966, 3.963], [8.531, 9.178, 10.445], [6.042, 1.703, 4.357], [2.321, 9.055, 4.634], [0.158, 7.781, 7.422], [3.33, 8.181, 9.171], [0.495, 10.11, 10.384], [2.053, 5.683, 1.719], [2.88, 1.258, 8.523], [8.315, 9.209, 2.828], [9.568, 6.774, 2.382], [0.375, 2.401, 8.643], [3.952, 3.452, 5.169], [3.198, 8.83, 1.492], [2.308, 3.304, 10.063], [9.13, 6.853, 9.045], [3.07, 1.067, 0.675], [4.825, 5.917, 7.972], [5.66, 4.028, 3.307], [7.549, 6.345, 5.484], [4.683, 8.589, 6.544], [10.095, 4.659, 7.154], [4.963, 6.266, 5.369], [4.68, 6.562, 0.743], [4.846, 2.955, 8.037], [5.895, 8.632, 3.916], [4.793, 0.76, 6.788], [7.498, 0.01, 5.265], [2.455, 4.072, 7.194], [7.253, 0.504, 7.936], [5.777, 4.079, 10.103], [7.679, 3.263, 8.727], [6.919, 6.049, 3.056], [9.727, 10.332, 8.041], [0.119, 4.372, 2.516], [1.219, 1.912, 6.005], [4.881, 0.551, 2.494], [4.75, 0.062, 9.698], [3.296, 1.038, 4.776], [8.502, 3.949, 4.256], [2.766, 6.512, 3.981], [0.229, 2.106, 1.146], [6.084, 1.646, 0.248], [6.165, 8.349, 8.905], [2.519, 6.956, 6.589], [8.45, 1.31, 10.286], [2.225, 5.896, 9.293], [4.072, 3.49, 1.481], [7.319, 5.777, 7.847], [7.829, 3.919, 1.26], [8.059, 8.347, 6.789], [1.163, 4.665, 4.874], [2.228, 2.427, 3.048], [5.955, 9.224, 0.952], [8.78, 2.001, 6.401], [2.056, 9.691, 7.262], [10.014, 6.965, 4.935], [7.202, 6.417, 0.487]], "Ti": [[1.294, 8.595, 6.14], [6.109, 4.388, 8.178], [8.829, 9.97, 6.403], [6.825, 4.721, 4.587]], "Zr": [[9.271, 6.113, 0.418], [6.522, 1.686, 6.289], [4.121, 8.026, 4.603], [1.386, 0.66, 4.173], [8.21, 7.419, 3.726], [9.539, 10.363, 1.503], [0.776, 6.071, 3.464], [2.581, 7.262, 0.526]]}}, "structure_relaxed_by_dft": {"cubic_cell_side_angstrom": 10.458, "positions_angstrom": {"Al": [[3.22, 6.674, 8.316], [5.916, 7.587, 10.381], [7.304, 2.879, 10.386], [4.313, 10.054, 1.168]], "Hf": [[3.223, 2.185, 6.567], [4.321, 2.306, 9.952], [1.851, 3.684, 1.513], [10.125, 8.6, 9.195], [9.011, 6.412, 6.909], [10.254, 3.211, 5.522], [1.052, 4.373, 8.691], [9.236, 2.895, 2.415], [1.477, 1.252, 10.002], [3.025, 5.303, 5.613], [6.792, 0.027, 3.44], [6.863, 10.348, 9.868], [3.994, 9.763, 8.004], [4.291, 2.348, 3.376], [5.808, 5.011, 1.421], [9.02, 1.769, 8.345], [5.992, 7.249, 6.749]], "O": [[0.512, 7.504, 0.3], [10.422, 4.555, 10.385], [6.497, 3.817, 6.228], [0.029, 9.789, 5.354], [0.664, 10.101, 2.616], [8.137, 1.171, 2.351], [10.189, 1.964, 3.946], [8.531, 9.121, 10.34], [6.084, 1.735, 4.404], [2.39, 9.234, 4.735], [10.288, 8.029, 7.179], [3.314, 8.153, 9.307], [0.525, 10.05, 10.332], [2.13, 5.693, 1.856], [2.899, 1.216, 8.478], [8.358, 9.194, 2.816], [9.444, 6.74, 2.346], [0.392, 2.402, 8.649], [3.904, 3.554, 5.122], [3.422, 8.649, 1.951], [2.346, 3.23, 10.032], [9.299, 6.723, 8.975], [3.096, 0.921, 0.7], [4.684, 5.857, 7.746], [5.686, 3.931, 3.206], [7.385, 6.197, 5.42], [4.502, 8.577, 6.388], [10.081, 4.686, 7.135], [4.772, 6.393, 5.123], [4.645, 6.511, 0.666], [4.848, 2.925, 7.99], [6.069, 8.595, 3.979], [4.803, 0.735, 6.774], [7.664, 0.073, 5.322], [2.457, 4.071, 7.225], [7.211, 0.571, 8.008], [5.759, 4.047, 10.03], [7.683, 3.306, 8.695], [6.84, 5.993, 2.974], [9.661, 10.31, 7.993], [0.148, 4.347, 2.531], [1.242, 1.922, 6.002], [4.96, 0.497, 2.571], [4.795, 0.122, 9.668], [3.346, 1.112, 4.778], [8.509, 3.921, 4.19], [2.464, 6.754, 4.165], [0.26, 2.059, 1.139], [6.104, 1.67, 0.323], [5.95, 8.35, 8.725], [2.266, 6.859, 6.837], [8.455, 1.341, 10.27], [2.253, 5.822, 9.461], [4.06, 3.465, 1.447], [7.191, 5.87, 7.836], [7.876, 3.97, 1.201], [7.847, 8.253, 6.589], [1.159, 4.67, 4.892], [2.242, 2.417, 3.0], [5.918, 9.119, 0.865], [8.741, 2.172, 6.423], [2.009, 9.521, 7.468], [9.782, 6.855, 4.9], [7.155, 6.389, 0.347]], "Ti": [[1.41, 8.531, 6.174], [6.117, 4.387, 8.101], [8.978, 9.723, 6.36], [6.838, 4.595, 4.504]], "Zr": [[9.204, 6.03, 0.436], [6.549, 1.668, 6.336], [4.041, 8.157, 4.215], [1.416, 0.694, 4.169], [8.034, 7.398, 3.709], [9.574, 10.297, 1.504], [0.644, 6.061, 3.498], [2.555, 7.252, 0.658]]}}, "run_times": ["melt and quench on the learned potential PET-MAD-S 1.6 (with VASP's single points, to correct its pressure), 6 runs (97 to 102 atoms): 5,152 to 6,897 s each on 4 vCPUs (AMD EPYC).", "r²SCAN+rVV10 relaxation in VASP, 6 runs (97 to 102 atoms): 321 to 2,517 s each on 16 vCPUs (AMD EPYC, Intel Xeon).", "r²SCAN response to a field in VASP, 4 runs (97 to 102 atoms): 1,004 to 2,507 s each on 16 vCPUs (AMD EPYC, Intel Xeon).", "r²SCAN+rVV10 force constants in VASP, 4 runs (97 to 102 atoms): 583 to 911 s each on 16 vCPUs (AMD EPYC, Intel Xeon).", "r²SCAN+rVV10 elastic constants in VASP, 6 runs (97 to 102 atoms): 1,076 to 1,854 s each on 16 vCPUs (AMD EPYC, Intel Xeon).", "HSE06 levels in VASP, 4 runs (97 to 102 atoms): 274 to 349 s each on 16 vCPUs (AMD EPYC).", "r²SCAN optical spectrum in VASP, 4 runs (97 to 102 atoms): 564 to 1,272 s each on 16 vCPUs (AMD EPYC, Intel Xeon)."]}